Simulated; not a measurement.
{"formula": "CaCu3Ni4O12", "space_group": "Im-3", "property": "magnetic ordering temperature, exchange couplings and magnons", "method": {"name": "r²SCAN linear response, with a classical Monte Carlo", "program": "The DFT code and UppASD 6.0.2"}, "notes": ["The spins are turned slightly, with all the electrons free to relax, and the energy is mapped on E = −Σ J e·e over pairs of unit vectors, so a positive J favours parallel spins.", "The response leaves out the U with which the crystal was relaxed.", "The Curie–Weiss temperature is much rougher than an ordering temperature, and can have the wrong sign where couplings compete.", "A coupling's neighbours are the number of such pairs that an atom of its first site has, on average.", "The remaining notes are on the crystal's structure and ground state.", "r²SCAN+U can choose the wrong magnetic order, or give one to a crystal that really has none."], "caution": "Some of these results are doubtful; see the notes after them.", "structure": {"cell": {"a": 7.163}, "sites": [["Ca", "2a", 0, 0, 0], ["Cu", "6b", 0, 0.5, 0.5], ["Ni", "8c", 0.25, 0.25, 0.25], ["O", "24g", 0, 0.1747, 0.3098]], "relaxed_in": "r²SCAN+U (U = 3 eV on Cu and 2.4 eV on Ni)", "starting_structure": "a calculated one from the Materials Project"}, "values": {"curie_temperature_K": 432, "mean_field_temperature_K": 611, "curie_weiss_temperature_K": 611, "model_keeps_the_order": true, "magnon_bandwidth_meV": 890, "spin_wave_stiffness_meV_Å2": 761, "exchange_stiffness_pJ_per_m": 5.0, "mean_spins_with_what_they_induce_μB": {"Ni": 0.75}, "chief_couplings": [{"pair": "Ni–Ni", "distance_Å": 3.58, "neighbours": 6, "J_meV": 27.4}, {"pair": "Ni–Ni", "distance_Å": 5.06, "neighbours": 12, "J_meV": -1.1}, {"pair": "Ni–Ni", "distance_Å": 7.16, "neighbours": 6, "J_meV": 1.1}]}, "ground_state": {"method": "r²SCAN+U", "program": "dft", "energy_above_hull_meV_per_atom": 54, "magnetic_order": "ferromagnetic"}, "notes_on_the_results": {"notes": ["An oxide or a halide without a gap is often a false metal, whose couplings can be far from the real crystal's.", "In this calculation it is a metal.", "All of one atom's couplings add up to: Ni +158 meV. The model fades them out between 12 and 24 Å, and each sum is of the faded ones, though the chief couplings are given whole.", "In the model this order is stable against every small turn, so no spiral, canting or other order lies lower.", "Moments this small change their size as they turn, which the model leaves out, so the temperatures may be wrong by a factor of two or more.", "The magnons are from linear spin-wave theory without anisotropy. The higher magnons would be broadened by the electrons' spin flips. The model holds these small moments at a fixed size, so its magnons may be far off.", "The response is on a k-mesh of 512 points, with a smearing of 0.1 eV.", "A metal's distant couplings converge slowly. In our test on 142 metals of up to 16 atoms, by the force theorem, a k-mesh 1.5 times as fine, with the couplings faded out by 36 Å, changed the mean-field temperature by a median 1%. It changed those stiffnesses and magnon speeds that we would give as values by a median 3%, and one in ten by over 14%, and it reversed the order's stability against small turns in 9 of the metals.", "The remaining notes are on the crystal's structure and ground state.", "The crystal comes out as a metal with its U, which suits insulators: a U favours moments, and an order of charges or orbitals that would open a gap can be missed."]}, "run_times": {"this_property": ["r²SCAN single point (20 atoms, 5×5×5 k-mesh, spin-polarised, light settings): 19 s on 4 vCPUs (AMD EPYC).", "r²SCAN single point with exchange couplings (20 atoms, 8×8×8 k-mesh, spin-polarised): 24 min on 8 vCPUs (Intel Xeon).", "UppASD, classical Heisenberg Monte Carlo temperature scan with the model's ground state and spin waves (4 spins and 2,472 couplings per cell, supercells of some thousands of spins): 7.5 min on 2 vCPUs (Intel Xeon).", "Together these used 3.5 vCPU-hours."]}}